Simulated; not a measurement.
{"formula": "AcTeBr", "space_group": "Pnma", "property": "relaxed structure and formation energy", "method": {"name": "r²SCAN+rVV10", "program": "our DFT code", "known_error": "On compounds with a large volume per atom in our tests, it missed measured formation enthalpies by 0.06 eV per atom and volumes by 1.7% on average."}, "notes": ["A learned potential took the relaxation's first steps, and DFT finished it. No distortion of lower symmetry was looked for, except any that an order of spins or orbitals brings, so the crystal may be unstable against one.", "The values with spin–orbit coupling rest on a further run, with no atom moved. All the others leave it out. In our tests on six compounds, our DFT code and VASP differed by 0.01 eV per atom on average in the coupling's effect on the formation energy.", "The hull is built from a list of measured and predicted phases of these elements, in the same method. Most of those were relaxed by a learned potential and then loosely by DFT, which in a few left the potential's cell as it was.", "The formation energy is relative to fcc Ac, trigonal Te and solid Br₂.", "Our list of phases has no other structure of this formula, so none was compared.", "Actinium has no stable isotope, so this crystal is radioactive.", "The gap in r²SCAN+rVV10 is typically 20 to 30% too narrow, by our tests.", "With spin–orbit coupling a gap in r²SCAN+rVV10 is usually too narrow, so it needn't be nearer the real one than the gap without."], "values": {"formation_energy_eV_per_atom": -2.169, "energy_above_hull_meV_per_atom": 0, "cohesive_energy_eV_per_atom": 4.78, "band_gap_eV": 1.41, "gap_is_direct": true, "least_direct_gap_eV": 1.41, "density_g_per_cm3": 7.33, "volume_Å3_per_atom": 32.79, "magnetic_order": "none", "formation_energy_with_spin_orbit_eV_per_atom": -2.156, "band_gap_with_spin_orbit_eV": 1.18, "least_direct_gap_with_spin_orbit_eV": 1.18, "dimensions_of_bonding": 3, "is_polar": false, "nearest_neighbours_Å": {"Ac–Br": 3.2, "Ac–Te": 3.41}, "neighbours": {"Ac": "4 Br (3 at 3.20 and 1 at 3.30 Å) and 5 Te (2 at 3.41, 1 at 3.48 and 2 at 3.53 Å)", "Te": "5 Ac (2 at 3.41, 1 at 3.48 and 2 at 3.53 Å)", "Br": "4 Ac (3 at 3.20 and 1 at 3.30 Å)"}, "lowest_mixture_of_other_formulas": [{"formula": "Ac3Te4Br", "space_group": "Pnma", "share_of_atoms": 0.667, "formation_energy_eV_per_atom": -2.021, "structure_is_by_analogy": true}, {"formula": "AcBr3", "space_group": "P6_3/m", "share_of_atoms": 0.333, "formation_energy_eV_per_atom": -2.394, "structure_is_from": "the Materials Project"}], "energy_above_that_mixture_meV_per_atom": -24}, "structure": {"cell": {"a": 8.339, "b": 4.742, "c": 9.95}, "sites": [["Ac", "4c", 0.2483, 0.25, 0.1333], ["Te", "4c", 0.0422, 0.25, 0.8289], ["Br", "4c", 0.1346, 0.25, 0.4405]], "relaxed_in": "r²SCAN+rVV10", "before_relaxation": {"source": "a guess, made by putting other elements into another crystal's structure, and relaxing or resizing it with learned potentials", "space_group": "Pnma", "cell": {"a": 8.456, "b": 4.798, "c": 9.888}, "sites": [["Ac", "4c", 0.245, 0.25, 0.1305], ["Te", "4c", 0.0419, 0.25, 0.8268], ["Br", "4c", 0.134, 0.25, 0.4395]]}}, "notes_on_the_results": {"notes": ["Through its 5 Te and 4 Br, Ac shares faces with 4 Ac, edges with 8 Ac, and corners with 4 Ac.", "The relaxed crystal is itself among the listed phases, one built by analogy with a form of LaTeCl.", "No moments survive from a start with parallel spins.", "The band gap is direct, at Γ."]}, "run_times": {"relaxation_and_ground_state": ["The learned potential PET-MAD, first guess at the structure, which DFT may not use (12 atoms): 12 s on 4 vCPUs (AMD EPYC).", "Our DFT code, r²SCAN+rVV10 single point, 3 runs (12 atoms): from 38 s (16 k-points) to 67 s (24 k-points, spin-polarised) on 4 vCPUs (Intel Xeon), summing to 2.5 min.", "Our DFT code, r²SCAN+rVV10 relaxation (12 atoms, 24 k-points, 5 steps): 2.1 min on 4 vCPUs (Intel Xeon).", "Our DFT code, r²SCAN+rVV10 single point with band energies (12 atoms, 45 k-points, bands at 54 k-points): 34 s on 16 vCPUs (Intel Xeon).", "Our DFT code, r²SCAN+rVV10 single point with band energies (12 atoms, 45 k-points, bands at 4 k-points): 34 s on 4 vCPUs (Intel Xeon).", "Our DFT code, r²SCAN+rVV10+SOC single point with band energies, 2 runs (12 atoms, 16 k-points): 2.9 min (bands at 12 k-points) and 16 min (with a search for the band edges over many further k-points) on 16 vCPUs (Intel Xeon).", "Together these used 5.5 vCPU-hours."]}}